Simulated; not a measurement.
{"formula": "La2Pd6Au", "space_group": "P-3m1", "property": "orbital make-up of the electronic states", "method": {"name": "r²SCAN, with Löwdin's projections of the states", "program": "our DFT code", "known_error": "In our tests on 61 crystals, our DFT code and VASP agreed within 0.05 eV on a centre and 1 point on a share nine times in ten, but another choice of orbitals often changes a share by 10 to 60% of itself, and typically moves a centre by 0.1 eV, or by 0.3 for an early metal's d and 0.7 for a metal's p."}, "notes": ["Our DFT code projects the states on free atoms' orbitals, made orthogonal by Löwdin's method, and our own script averages over energy, so counts and shares are approximate.", "A shell's centre is the mean energy of the middle 80% of its filled states, over all its element's atoms, and its marks are the means around their 10% and 90% points. Its count includes its share of the bonds, so a formally empty shell has one too.", "Energies are from the Fermi level, and states are counted down to −12 eV, or −17 for La 5d. A shell may have gaps between its marks, so its centre is a mean and needn't be a level. Weight in a distant band can pull a mark far out, and the centre too.", "Densities of states are of both spins, and are converged to about 5%, except beside narrow peaks and in dips. Those at the Fermi level are averaged over about 0.1 eV, so beside a steep edge they take in its tail.", "The rest of the states lies in shells that aren't named, such as most elements' outer s, or in no orbital, as between the atoms. Most metals' empty p shells aren't projected on, so their neighbours' counts and shares take in part of that weight.", "The d shell of La is wide enough to take in part of the neighbours' states, so its weight in the filled states and at the Fermi level can be too high.", "The f shell of La is empty in the free atom, so its count is mixed in from other states, and its weight in the filled states and at the Fermi level depends much on the projection.", "These states are calculated without spin–orbit coupling, which would split Au 5d."], "structure": {"cell": {"a": 5.7, "c": 6.282}, "sites": [["La", "2d", "1/3", "2/3", 0.1831], ["Pd", "6i", 0.1741, 0.8259, 0.6721], ["Au", "1a", 0, 0, 0]], "relaxed_in": "r²SCAN", "starting_structure": "a calculated one from the Alexandria database"}, "values": {"filled_shells": {"La 5d": {"electrons_per_atom": 1.9, "centre_eV": -2.68, "lower_mark_eV": -4.8, "upper_mark_eV": -0.6}, "La 4f": {"electrons_per_atom": 0.2, "centre_eV": -2.13, "lower_mark_eV": -4.1, "upper_mark_eV": -0.6}, "Pd 4d": {"electrons_per_atom": 9.3, "centre_eV": -2.53, "lower_mark_eV": -4.2, "upper_mark_eV": -0.9}, "Au 5d": {"electrons_per_atom": 9.6, "centre_eV": -4.46, "lower_mark_eV": -5.3, "upper_mark_eV": -1.8}}, "states_at_the_fermi_level_per_eV_per_atom": 0.24, "mean_states_per_eV_per_atom_in_ranges_from_the_fermi_level": {"−1.5 to 0 eV": 1.21, "−0.3 to 0 eV": 0.36, "0 to 0.3 eV": 0.23, "0 to 1.5 eV": 0.41}, "shares_at_the_fermi_level_percent": {"Pd 4d": 36, "La 5d": 21, "Au 5d": 4, "La 4f": 2, "the rest": 37}, "states_at_the_fermi_level_per_eV_per_atom_of_its_element": {"La 5d": 0.22, "La 4f": 0.025, "Pd 4d": 0.13, "Au 5d": 0.094}}, "ground_state": {"method": "r²SCAN", "program": "our DFT code", "energy_above_hull_meV_per_atom": 62, "magnetic_order": "none"}, "notes_on_the_results": {"notes": ["Within 1.5 eV of the Fermi level the density of states, per eV and atom and averaged over about 0.1 eV, is highest (2.06) at the lower end of that range. Within 1.5 eV of the Fermi level it is lowest (0.23) at +0.65 eV."]}, "run_times": {"this_property": ["Our DFT code, r²SCAN single point with density of states (9 atoms, 294 k-points, 1,859-point k-mesh for the density of states): 19 s on 16 vCPUs (Intel Xeon)."]}}